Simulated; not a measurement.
{"material": "Cd(0001) on WO₂(111) (tugarinovite structure)", "family": "metal films on metallic oxides", "design": {"metal": "Cd(0001)", "substrate": "WO2(111)"}, "interface": "Cd(0001) on WO₂(111) (tugarinovite structure)", "metal_structure": "hcp", "model": "A clean film on a clean face, at 0 K. It is strained to a common cell with at least six of its atoms to a layer, and never to a smaller one or a multiple of that, even where the two lattices match, so it usually meets the face at many different sites. The work of adhesion is the work to part them, or twice the metal's surface energy if that is less. The contact angle follows from it by the Young–Dupré equation.", "method": "r²SCAN+rVV10 with PAW at 450 eV, in the DFT code. The learned potential PET-MAD searched for the face's reconstruction and the film's placing, and DFT relaxed the lowest that it found, with the ceramic's lower half held and the film's outer layers rigid. There is no dipole correction. Each material's crystal and surface energy, and an insulator's band edges, were calculated once beforehand, and aren't among this design's timed runs.", "check_against_measurements": {"summary": "No measurement of wetting was found for these crystals, so the values are unchecked. On insulating oxides and halides, the same method's changes were 0.73 J/m² off, against 0.84 for predicting none.", "properties": {}}, "known_limit": "The work to part is the strained film's, while the metal's surface energy is the unstrained one. The contact angle, the cap on the work of adhesion and any interface energy therefore mix the two, and may be biased where the strain changes the film's area by over 5%, as it does in this cell. The size of that bias wasn't calculated. There is no Hubbard U, and no spin unless the metal is a magnet, so the oxide's metal ions at the cut face may be poorly described.", "work_of_adhesion_J_per_m2": 0.92, "work_to_part_J_per_m2": 1.1, "work_to_part_before_sides_relax_J_per_m2": 1.51, "work_to_part_by_PET_MAD_J_per_m2": 0.85, "given_back_as_sides_relax_J_per_m2": {"film": 0.15, "ceramic": 0.26}, "contact_angle_degrees": 0, "metal_surface_energy_J_per_m2": 0.46, "ceramic_surface_energy_mean_of_both_faces_J_per_m2": 2.12, "first_layer_above_highest_ceramic_atom_angstrom": 2.4, "first_layer_to_nearest_ceramic_atom": {"Cd–O": {"least_angstrom": 3.01, "mean_angstrom": 3.08, "film_atoms": 8, "film_atoms_near_the_least": 8, "near_means_within_angstrom": 0.35}, "Cd–W": {"least_angstrom": 2.97, "mean_angstrom": 3.4, "film_atoms": 8, "film_atoms_near_the_least": 4, "near_means_within_angstrom": 0.35}}, "in_the_top_angstrom_of_a_cell_of_the_bare_face": "4 O and 4 W", "area_angstrom2": 54.8, "film_principal_strains": [-0.047, -0.0577], "angle_as_laid_between_film_shortest_in_plane_bond_and_face_shortest_repeat_degrees": 19.3, "k_mesh": [4, 4, 1], "crystals": ["WO₂ is indexed in P21/c, with a = 5.550 Å, b = 4.898 Å, c = 5.660 Å, β = 120.7°, as DFT relaxed it. It started from the Crystallography Open Database's entry 1548686, which PET-MAD relaxed first."], "structure_relaxed_by_PET_MAD": {"cell_angstrom": [[4.809, -5.628, 0.0], [4.935, 5.628, 0.0], [0.0, 0.0, 31.147]], "elements": ["O", "O", "O", "O", "W", "W", "W", "W", "O", "O", "O", "O", "O", "O", "O", "O", "W", "W", "W", "W", "O", "O", "O", "O", "O", "O", "O", "O", "W", "W", "W", "W", "O", "O", "O", "O", "O", "O", "O", "O", "W", "W", "W", "W", "O", "O", "O", "O", "Cd", "Cd", "Cd", "Cd", "Cd", "Cd", "Cd", "Cd", "Cd", "Cd", "Cd", "Cd", "Cd", "Cd", "Cd", "Cd", "Cd", "Cd", "Cd", "Cd", "Cd", "Cd", "Cd", "Cd", "Cd", "Cd", "Cd", "Cd", "Cd", "Cd", "Cd", "Cd"], "positions_angstrom": [[8.43, -0.699, 5.549], [3.389, -3.56, 5.564], [3.521, 2.127, 5.54], [3.635, -0.738, 5.5], [7.28, 0.528, 6.347], [4.581, -2.33, 6.296], [4.653, 3.402, 6.317], [2.529, 0.549, 6.277], [5.902, 1.89, 6.783], [6.012, -0.975, 6.818], [1.217, -0.932, 6.73], [5.84, -3.805, 6.776], [3.616, -1.861, 7.881], [3.498, 0.993, 7.881], [8.269, 0.96, 7.936], [3.657, 3.821, 7.915], [2.306, -0.548, 8.442], [4.844, 2.312, 8.478], [4.74, -3.424, 8.479], [7.073, -0.562, 8.521], [1.027, 0.608, 9.221], [6.224, 3.53, 9.251], [5.995, -2.226, 9.259], [5.734, 0.668, 9.335], [3.766, 2.276, 10.238], [8.149, -0.574, 10.26], [3.311, -0.578, 10.252], [3.691, -3.408, 10.242], [7.16, -2.215, 11.087], [4.644, -5.045, 11.069], [4.681, 0.621, 11.106], [2.335, -2.212, 11.092], [5.797, -0.938, 11.608], [6.03, -3.774, 11.586], [6.084, 1.888, 11.608], [0.954, -0.958, 11.604], [8.465, 0.983, 12.653], [3.422, -1.826, 12.699], [8.272, -1.828, 12.685], [3.579, 0.996, 12.704], [7.096, 2.314, 13.332], [4.82, -0.476, 13.352], [4.884, 5.128, 13.318], [6.997, -3.309, 13.328], [5.894, 3.576, 13.962], [6.05, 0.765, 13.957], [1.151, 0.765, 13.944], [5.819, -2.044, 13.98], [13.17, -0.604, 15.948], [15.683, -2.018, 17.052], [10.804, -2.022, 17.014], [13.32, -3.422, 15.912], [10.829, 0.792, 17.058], [13.35, 2.207, 15.915], [10.758, -4.831, 17.044], [13.101, -6.231, 15.919], [10.817, -0.605, 20.102], [13.249, -2.012, 19.08], [8.382, -2.015, 19.084], [10.809, -3.419, 20.106], [13.211, -4.827, 19.063], [10.863, 2.209, 20.112], [13.277, 0.802, 19.1], [10.762, -6.234, 20.105], [12.716, -0.601, 22.861], [15.136, -2.008, 22.861], [10.265, -2.008, 22.861], [12.685, -3.415, 22.861], [10.296, 0.806, 22.861], [12.748, 2.213, 22.861], [10.233, -4.822, 22.861], [12.653, -6.229, 22.861], [11.092, -0.601, 25.647], [13.512, -2.008, 25.647], [8.641, -2.008, 25.647], [11.061, -3.415, 25.647], [13.481, -4.822, 25.647], [11.124, 2.213, 25.647], [13.544, 0.806, 25.647], [11.029, -6.229, 25.647]]}, "structure_relaxed_by_DFT": {"cell_angstrom": [[4.809, -5.628, 0.0], [4.935, 5.628, 0.0], [0.0, 0.0, 31.147]], "elements": ["O", "O", "O", "O", "W", "W", "W", "W", "O", "O", "O", "O", "O", "O", "O", "O", "W", "W", "W", "W", "O", "O", "O", "O", "O", "O", "O", "O", "W", "W", "W", "W", "O", "O", "O", "O", "O", "O", "O", "O", "W", "W", "W", "W", "O", "O", "O", "O", "Cd", "Cd", "Cd", "Cd", "Cd", "Cd", "Cd", "Cd", "Cd", "Cd", "Cd", "Cd", "Cd", "Cd", "Cd", "Cd", "Cd", "Cd", "Cd", "Cd", "Cd", "Cd", "Cd", "Cd", "Cd", "Cd", "Cd", "Cd", "Cd", "Cd", "Cd", "Cd"], "positions_angstrom": [[8.43, -0.699, 5.549], [3.389, -3.56, 5.564], [3.521, 2.127, 5.54], [3.635, -0.738, 5.5], [7.28, 0.528, 6.347], [4.581, -2.33, 6.296], [4.653, 3.402, 6.317], [2.529, 0.549, 6.277], [5.902, 1.89, 6.783], [6.012, -0.975, 6.818], [1.217, -0.932, 6.73], [5.84, -3.805, 6.776], [3.616, -1.861, 7.881], [3.498, 0.993, 7.881], [8.269, 0.96, 7.936], [3.657, 3.821, 7.915], [2.306, -0.548, 8.442], [4.844, 2.312, 8.478], [4.74, -3.424, 8.479], [7.073, -0.562, 8.521], [1.027, 0.608, 9.221], [6.224, 3.53, 9.251], [5.995, -2.226, 9.259], [5.734, 0.668, 9.335], [3.755, 2.292, 10.238], [8.159, -0.552, 10.261], [3.32, -0.555, 10.251], [3.678, -3.383, 10.24], [7.154, -2.186, 11.078], [4.646, -5.016, 11.059], [4.682, 0.647, 11.095], [2.331, -2.184, 11.08], [5.809, -0.905, 11.622], [6.013, -3.737, 11.607], [6.074, 1.92, 11.624], [0.966, -0.921, 11.619], [8.469, 1.019, 12.631], [3.415, -1.798, 12.676], [8.263, -1.794, 12.668], [3.58, 1.03, 12.675], [7.104, 2.348, 13.32], [4.804, -0.439, 13.341], [4.87, 5.168, 13.307], [7.008, -3.271, 13.32], [5.884, 3.593, 13.957], [6.056, 0.78, 13.953], [1.16, 0.783, 13.941], [5.804, -2.027, 13.972], [13.174, -1.341, 15.819], [15.69, -2.73, 16.92], [10.816, -2.734, 16.882], [13.314, -4.165, 15.789], [10.831, 0.081, 16.972], [13.345, 1.466, 15.801], [10.761, -5.541, 16.959], [13.107, -6.967, 15.804], [10.842, -0.946, 19.993], [13.272, -2.347, 19.034], [8.404, -2.349, 19.037], [10.831, -3.764, 19.975], [13.234, -5.162, 18.968], [10.888, 1.865, 19.986], [13.298, 0.466, 18.999], [10.785, -6.574, 19.992], [12.642, -0.86, 22.682], [15.062, -2.267, 22.682], [10.19, -2.267, 22.682], [12.61, -3.674, 22.682], [10.221, 0.547, 22.682], [12.673, 1.954, 22.682], [10.158, -5.081, 22.682], [12.578, -6.488, 22.682], [11.018, -0.86, 25.467], [13.438, -2.267, 25.467], [8.566, -2.267, 25.467], [10.986, -3.674, 25.467], [13.406, -5.081, 25.467], [11.049, 1.954, 25.467], [13.469, 0.547, 25.467], [10.954, -6.488, 25.467]]}, "work_of_adhesion_is_capped": "The calculated work to part is larger than the metal's own work of cohesion, so the work of adhesion is the latter. The work to part is the interface's, and a margin of under about 0.1 J/m² doesn't settle which would break first.", "notes_on_the_results": {"warnings": ["In every placing that PET-MAD tried, some atom left its layer, so this interface is not abrupt."]}, "run_times": ["search of a film's placings with PET-MAD (80 atoms): 73 s on 16 vCPUs (AMD EPYC).", "r²SCAN+rVV10 relaxation of a slab, 5 runs (32 to 80 atoms): 51 to 655 s each on 16 vCPUs (AMD EPYC)."]}